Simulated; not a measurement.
{"formula": "NaTlReF6", "space_group": "P-31c", "property": "electric field gradients and quadrupole couplings", "method": {"name": "r²SCAN", "program": "dft", "known_error": "In our tests on 74 crystals, none a known magnet or with a U, 83 quadrupole couplings lay typically 10% from the measured ones, but small ones can be far off, and in four salts with nearly degenerate d orbitals Fe's Mössbauer splittings were mostly 1.6 to 3 times too large."}, "notes": ["The gradients are for atoms at rest. Vzz is the tensor's principal value of largest size. A coupling is the size of eQVzz/h, for the isotope's tabulated quadrupole moment Q (Stone, IAEA, INDC(NDS)-0833, 2021). The gradients are calculated with harder PAW data than usual, which can change the gradients at elements other than Re by about a tenth.", "Spin–orbit coupling is left out, which can move the gradients at and beside Tl and Re. In our tests it moved some heavy elements' by next to nothing, and Bi's in Bi₂Se₃ by over half.", "The gradients are those of the magnetic state, whose order, uneven filling of the orbitals or slight distortion can give a site a gradient or an asymmetry that the structure's symmetry forbids. Where it makes a site's atoms differ, the largest is given. An NQR line leaves out the hyperfine field of that order, which would split it.", "The remaining notes are on the crystal's structure and ground state.", "With spin–orbit coupling a gap in r²SCAN is usually too narrow, so it needn't be nearer the real one than the gap without.", "The magnetic orders were compared without spin–orbit coupling, which is strong on Re, and can change which is lowest.", "r²SCAN can choose the wrong magnetic order, or give one to a crystal that really has none."], "caution": "The crystal's structure or ground state is in some doubt; see the notes after the results.", "structure": {"cell": {"a": 5.766, "c": 11.521}, "sites": [["Na", "2c", "1/3", "2/3", 0.25], ["Tl", "2b", 0, 0, 0], ["Re", "2d", "2/3", "1/3", 0.25], ["F", "12i", 0.0437, 0.391, 0.655]], "relaxed_in": "r²SCAN", "starting_structure": "a calculated one from the Alexandria database"}, "values": {"sites": {"Na": {"Vzz_1e21_V_per_m2": 0.63, "asymmetry": 0.0, "isotope": "23Na", "quadrupole_coupling_size_MHz": 1.59, "highest_NQR_line_MHz": 0.793}, "Tl": {"Vzz_1e21_V_per_m2": -3.78, "asymmetry": 0.0}, "Re": {"Vzz_1e21_V_per_m2": 3.77, "asymmetry": 0.0, "Vzz_axis": "along c", "isotope": "187Re", "quadrupole_coupling_size_MHz": 177, "highest_NQR_line_MHz": 53.0}, "F": {"Vzz_1e21_V_per_m2": 10.6, "asymmetry": 0.13}}}, "ground_state": {"method": "r²SCAN", "program": "dft", "energy_above_hull_meV_per_atom": 28, "magnetic_order": "antiferromagnetic", "kind_of_order_is_decided_in_this_method": false}, "notes_on_the_results": {"notes": ["By Löwdin's projections, Re's d orbitals hold 4.68 electrons, and dxy + dx²−y² − (dxz + dyz)/2 − dz² is −0.02, with z along the axis of Vzz. These counts move charge from anions to cations, so they compare only between sites with like neighbours, and to about 0.03 electron. A positive imbalance makes Vzz more positive, but uneven p orbitals, which aren't counted, often outweigh it.", "The remaining notes are on the crystal's structure and ground state.", "The magnetic order is undecided, since the lowest states are too close to rank with confidence.", "The gap depends on the order: in r²SCAN and on the same k-points, another state, with a net moment of 3.0 μB per formula unit, has a gap that is 0.14 eV narrower.", "Without a U, the gap in r²SCAN of a compound with moments on an open d shell can be several times too narrow."]}, "run_times": {"this_property": ["r²SCAN single point with electric field gradients (18 atoms, 150 k-points, spin-polarised, 800 eV cutoff): 82 s on 16 vCPUs (Intel Xeon).", "r²SCAN single point (18 atoms, 150 k-points, spin-polarised): 38 s on 16 vCPUs (Intel Xeon).", "Together these used 32 vCPU-minutes."]}}